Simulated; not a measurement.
{"formula": "Li3Cu2O4", "space_group": "C2/m", "property": "Bader charges", "method": {"name": "r²SCAN, with Bader's analysis of the density", "program": "our DFT code", "known_error": "In our tests on over 100 crystals, our DFT code's and VASP's mean charges of an element differed by 0.01 e in the median, and by about 0.3 e at most, in perchlorates, where our DFT code's match a calculation with all the electrons."}, "notes": ["A Bader charge is not an oxidation state: in a salt it's usually smaller, and in an alloy it also counts how the atoms share the space.", "Our own script averages the atoms' charges, and gives any maximum of the density on a bond between two like atoms of a non-metal or metalloid to those atoms.", "Electrons between the atoms, as in an electride, count as an atom's unless the density has a maximum there.", "The remaining notes are on the crystal's structure and ground state.", "Without a U, r²SCAN can turn an insulating oxide or halide with moments into a metal.", "r²SCAN can give a metal moments that are too large, or that the real one lacks, and can choose the wrong order."], "caution": "The crystal's structure or ground state is in some doubt; see the notes after the results.", "structure": {"cell": {"a": 9.961, "b": 2.754, "c": 7.176, "beta": 117.81}, "sites": [["Li", "2a", 0, 0, 0], ["Li", "4i", 0.3587, 0, 0.629], ["Cu", "4i", 0.155, 0, 0.7663], ["O", "4i", 0.2588, 0, 0.322], ["O", "4i", 0.4382, 0, 0.1578]], "relaxed_in": "r²SCAN", "starting_structure": "a measured one from the Crystallography Open Database"}, "values": {"mean_charges_e": {"Li": 0.89, "Cu": 1.17, "O": -1.25}, "mean_basin_volumes_Å3": {"Li": 3.0, "Cu": 10.9, "O": 14.1}}, "ground_state": {"method": "r²SCAN", "program": "our DFT code", "energy_above_hull_meV_per_atom": 8, "magnetic_order": "ferromagnetic", "kind_of_order_is_decided_in_this_method": false}, "notes_on_the_results": {"notes": ["The remaining notes are on the crystal's structure and ground state.", "Learned potentials relaxed some other structures of this formula and put them higher, and DFT didn't calculate them, so one may still be lower.", "The magnetic order is undecided, since the lowest states are too close to rank with confidence."]}, "run_times": {"this_property": ["Our DFT code, r²SCAN single point with Bader charges (9 atoms, 960 k-points, spin-polarised): 21 s on 16 vCPUs (AMD EPYC)."]}}